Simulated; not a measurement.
{"formula": "La2Pt3Cu", "space_group": "Fmmm", "property": "Bader charges", "method": {"name": "r²SCAN, with Bader's analysis of the density", "program": "our DFT code", "known_error": "In our tests on over 100 crystals, our DFT code's and VASP's mean charges of an element differed by 0.01 e in the median, and by about 0.3 e at most, in perchlorates, where our DFT code's match a calculation with all the electrons."}, "notes": ["A Bader charge is not an oxidation state: in a salt it's usually smaller, and in an alloy it also counts how the atoms share the space.", "Our own script averages the atoms' charges, and gives any maximum of the density on a bond between two like atoms of a non-metal or metalloid to those atoms.", "Electrons between the atoms, as in an electride, count as an atom's unless the density has a maximum there.", "The values leave out spin–orbit coupling."], "values": {"mean_charges_e": {"La": 1.69, "Pt": -1.08, "Cu": -0.16}, "mean_basin_volumes_Å3": {"La": 20.8, "Pt": 25.2, "Cu": 16.1}}, "structure": {"cell": {"a": 7.821, "b": 8.755, "c": 15.567}, "sites": [["La", "8f", 0.25, 0.25, 0.25], ["La", "8g", 0.249, 0, 0], ["Pt", "8i", 0, 0, 0.1743], ["Pt", "16m", 0, 0.2428, 0.415], ["Cu", "8i", 0, 0, 0.3335]], "relaxed_in": "r²SCAN", "starting_structure": "a calculated one from the Alexandria database"}, "ground_state": {"method": "r²SCAN", "program": "our DFT code", "energy_above_hull_meV_per_atom": 60, "magnetic_order": "none"}, "run_times": {"this_property": ["Our DFT code, r²SCAN single point with Bader charges (12 atoms, 400 k-points): 27 s on 16 vCPUs (Intel Xeon)."]}}